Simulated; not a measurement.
{"formula": "In2O3", "space_group": "Pbca", "property": "lattice thermal conductivity", "of": {"temperature_K": 300}, "method": {"name": "the phonons' Boltzmann equation with three-phonon, four-phonon and isotope scattering, and wave-like tunnelling between branches, on forces from r²SCAN", "program": "The DFT code, phono3py 4.13 and FourPhonon 1.3, with our own scripts for the force constants", "known_error": "In our test of r²SCAN near 300 K on 44 crystals that are bonded in three dimensions, it lay typically 13% above single crystals' measured values and 50% above polycrystals', and one in ten was off by a factor of 2."}, "notes": ["The conductivity is a mean over directions, for the perfect lattice as it is at 0 K, whether or not that survives to this temperature.", "The force constants were fitted to the forces in 36 randomly displaced supercells, with Born charges found by perturbation theory with r²SCAN.", "The strongest bonds set the cubic forces' share, which says little of a loosely held atom.", "The carriers' medians are weighted by the heat that each mode carries, and that of the free path needn't be the product of the other two. These medians follow whichever modes still carry the heat, so more scattering can raise them.", "Branches are counted from the lowest at each wavevector.", "The phonons' mesh has 105 wavevectors, and a listed mode's share of the heat is that of all its equivalent wavevectors together. The modes nearest Γ also stand for the longer waves that the mesh misses, so their shares, and those of the lowest frequencies, depend on the mesh.", "Tunnelling between branches is in the conductivity, and is left out of the shares of the heat and of the medians.", "An element's sites are numbered in the order in which the structure lists them.", "Wavevectors q are in the reciprocal axes of the conventional cell.", "The remaining notes are on the crystal's structure and ground state.", "A real form can lie above another if it is made at high pressure or temperature. DFT can also misrank two forms, as r²SCAN puts rutile above anatase, and hcp Co above bcc.", "The gap of an oxide of Zn, Cd, In or tetravalent Sn in r²SCAN is often half the real one."], "caution": "The crystal's structure or ground state is in some doubt; see the notes after the results.", "structure": {"cell": {"a": 5.515, "b": 5.701, "c": 15.948}, "sites": [["In", "8c", 0.0001, 0.2026, 0.0707], ["In", "8c", 0.0025, 0.2432, 0.8182], ["O", "8c", 0.141, 0.1218, 0.2018], ["O", "8c", 0.1468, 0.6588, 0.5523], ["O", "8c", 0.2058, 0.5246, 0.8753]], "relaxed_in": "r²SCAN", "starting_structure": "a calculated one from the Materials Project"}, "values": {"conductivity_W_per_m_K": 9.6, "conductivity_by_axis_W_per_m_K": {"a": 11, "b": 8.7, "c": 9.2}, "isotopically_pure_conductivity_W_per_m_K": 9.7, "conductivity_in_100_nm_grains_W_per_m_K": 5.3, "conductivity_by_axis_within_one_100_nm_grain_W_per_m_K": {"a": 6.0, "b": 5.4, "c": 4.6}, "frequency_below_which_heat_is_carried_in_100_nm_grains_cm-1": {"50%": 79, "90%": 183}, "percent_of_heat_by_the_lowest_three_branches_in_100_nm_grains": 41, "lattice_thermal_diffusivity_mm2_per_s": 3.6, "isochoric_heat_capacity_MJ_per_m3_K": 2.64, "heat_carriers": {"median_free_path_nm": 84, "median_speed_km_per_s": 2.9, "median_lifetime_ps": 26, "percent_of_heat_capacity_that_carries_half_the_heat": 0.59}, "frequency_below_which_heat_is_carried_cm-1": {"50%": 61, "90%": 152}, "percent_of_heat_by_frequency_cm-1": {"0 to 40": 27, "40 to 60": 23, "60 to 80": 21, "80 to 100": 11, "100 to 120": 4, "120 to 140": 3, "140 to 160": 3, "160 to 180": 3, "180 to 200": 2, "over 200": 4}, "percent_of_heat_by_branch": {"1": 20, "2": 27, "3": 11, "4": 5, "5": 10, "6": 2, "7 to 120": 25}, "modes_that_carry_the_most_heat": [{"branch": 1, "at": "q = (0, 0, 1/3)", "equivalent_wavevectors": 2, "frequency_cm-1": 22, "speed_km_per_s": 3.1, "lifetime_ps": 230, "percent_of_heat": 5.4}, {"branch": 5, "at": "q = (1/7, 0, 1/3)", "equivalent_wavevectors": 4, "frequency_cm-1": 69, "speed_km_per_s": 5.7, "lifetime_ps": 33, "percent_of_heat": 5.3}, {"branch": 2, "at": "q = (0, 0, 1/3)", "equivalent_wavevectors": 2, "frequency_cm-1": 23, "speed_km_per_s": 3.3, "lifetime_ps": 190, "percent_of_heat": 4.9}, {"branch": 3, "at": "q = (1/7, 0, 0)", "equivalent_wavevectors": 2, "frequency_cm-1": 54, "speed_km_per_s": 5.8, "lifetime_ps": 46, "percent_of_heat": 4.6}, {"branch": 2, "at": "q = (1/7, 0, 0)", "equivalent_wavevectors": 2, "frequency_cm-1": 28, "speed_km_per_s": 3.2, "lifetime_ps": 130, "percent_of_heat": 3.9}, {"branch": 2, "at": "q = (1/7, 1/5, 1/3)", "equivalent_wavevectors": 8, "frequency_cm-1": 51, "speed_km_per_s": 2.9, "lifetime_ps": 39, "percent_of_heat": 3.7}, {"branch": 2, "at": "q = (0, 1/5, 0)", "equivalent_wavevectors": 2, "frequency_cm-1": 37, "speed_km_per_s": 3.0, "lifetime_ps": 78, "percent_of_heat": 3.2}, {"branch": 1, "at": "q = (1/7, 1/5, 0)", "equivalent_wavevectors": 4, "frequency_cm-1": 46, "speed_km_per_s": 3.0, "lifetime_ps": 47, "percent_of_heat": 2.7}], "heat_capacity_weighted_anharmonic_linewidth_percent_of_frequency": 1.9, "cubic_forces_at_classical_thermal_displacements_percent_of_harmonic": 16, "four_phonon_percent_of_heat_carrying_phonons_scattering": 3, "tunnelling_percent_of_conductivity": 7}, "measured": ["Measured on In2O3 (Ia-3): thermal conductivity 10 W/(m K) (ceramic, 298 K, approximate value).", "Measured on In2O3 (Ia-3): thermal conductivity 15 W/(m K) (single crystal, 300 K).", "Measured on In2O3 (Ia-3): thermal conductivity 13.1 W/(m K) (300 K).", "Measured on In2O3 (Ia-3): thermal conductivity 10 W/(m K) (300 K).", "Measured on In2O3 (cubic, Ia-3): thermal conductivity 13.09 W/(m K) (single crystal, 298 K)."], "ground_state": {"method": "r²SCAN", "program": "dft", "energy_above_hull_meV_per_atom": 32, "magnetic_order": "none"}, "notes_on_the_results": {"notes": ["The conductivity would be 3% higher without four-phonon scattering, and unchanged in the relaxation-time approximation.", "Our own correction for the longest sound waves, which phono3py's mesh samples poorly, gives 17% of the conductivity.", "The grains' walls are taken to scatter every phonon. The conductivity in grains includes 0.66 W/(m K) of tunnelling, which was calculated again with the walls' scattering added to the modes' widths. The values by axis within one grain include tunnelling.", "Tunnelling isn't calculated again for the mean values without four-phonon scattering and with one isotope of each element, but is held at 0.67 W/(m K).", "By the fitted force constants, the lowest optical mode at Γ is 61 cm⁻¹, moving the atoms mostly along b, with 85% of its kinetic energy on In (56% on In2 and 29% on In1) and 15% on O; and the lowest mode of the waves that double the cell, at q = (0, 0, 1/2), is 33 cm⁻¹, moving the atoms mostly along b, with 84% of its kinetic energy on In (42% on In2 and 42% on In1) and 16% on O. Under 40 cm⁻¹ the fit can be off by tens of cm⁻¹, and can hide a weak instability. A mode can be low because its atoms are heavy, so these shares needn't show which atom is held most loosely.", "A separate calculation of its harmonic spectrum, by frozen waves, found no imaginary mode at its own wavevectors.", "The remaining notes are on the crystal's structure and ground state.", "The crystal lies 32 meV per atom above another structure of this formula, a measured one (COD 2310009) in space group Ia-3."]}, "run_times": {"this_property": ["Drawing of randomly displaced supercells: 2 s on 4 vCPUs (AMD EPYC).", "r²SCAN single point, 40 runs: from 17 s (120 atoms, 3 k-points) to 1.9 min (200 atoms, 2×2×2 k-mesh) on 16 vCPUs (Intel Xeon), summing to 32 min.", "r²SCAN DFPT permittivity and Born charges with their ground state (40 atoms, 32 k-points, further k-points of its own for the field's response): 2.3 min on 16 vCPUs (AMD EPYC).", "phono3py and FourPhonon, phonon Boltzmann transport with three-phonon scattering and randomly sampled four-phonon processes, after a fit of force constants to given forces (40 atoms, 105 three-phonon q-points): 9.6 min on 16 vCPUs (AMD EPYC).", "Together these used 12 vCPU-hours."]}}